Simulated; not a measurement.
{"fragment": "CH2CHCH", "formula": "C3H4", "face": "Ni(111)", "about": "Part of a network of reactions for the thermal atomic layer deposition of Ni on itself. The slab was cut from the crystal at rev-vdW-DF2's lattice (a = 3.497 Å), and is 6.1 Å thick, with its lowest 50% of atoms held. It's a magnet in rev-vdW-DF2, with up to 0.7 μB on an atom, and the learned potentials that proposed its structures take no spin. In rev-vdW-DF2's tests of this slab with Cl, CO and an adatom, a finer k-mesh than the energies' moved an energy of adsorption by up to 0.01 eV (0.8%), a wider cell (where the site was the same) by 0.007 eV (0.4%), and more held layers by 0.01 eV (0.6%), where the percentages are of those energies' mean size. r²SCAN+rVV10 makes the clean slab a stronger magnet than rev-vdW-DF2 does (0.81 μB an atom against 0.65), and can stand apart on it: counted from CH₄ and H₂, it puts a C atom 0.48 eV higher, against at most 0.13 on the pure metals without spin.", "method": "Plane-wave PAW DFT. rev-vdW-DF2 made the structures and vibrations, from starts that learned potentials proposed, and r²SCAN+rVV10, optB88-vdW and RPBE are single points on those structures. optB88-vdW is close kin to rev-vdW-DF2, so their agreement shows little, and RPBE has no dispersion, so it binds large fragments too weakly. A star marks what is adsorbed. Each fragment is alone in its cell on a clean face, where a film that grows is crowded and rough. Energies are electronic, with no zero-point energy unless they say so. The slab is Ni64, with its lowest 32 atoms held, in a cell of 0.85 nm² by 22.5 Å, with a dipole correction. Its k-mesh is 2×2 shifted for structures and 3×3 shifted for energies, which are extrapolated from a Gaussian smearing of 0.2 eV. Each energy had a search for lower electronic states. rev-vdW-DF2's also tested for a magnet, and the other methods have spin only where it found one. Free molecules and solids were relaxed in rev-vdW-DF2 too, in cells and meshes of their own, and each method has one cutoff for them and the slab. Atoms count as bonded within 1.22 times the sum of their covalent radii plus 0.1 Å, and hollows of different stacking aren't told apart. Wavenumbers are with the slab held still, so by the reduced mass the stretch of a bond to one of its atoms is too low, by up to about half where that atom is much the lighter.", "search": "The learned potential PET-MAD relaxed 112 starts, which were made by docking it at random sites. It then tried 64 changes to the lowest. Another learned potential relaxed 144 more starts. DFT relaxed 5 of the proposed structures.", "known_errors": ["Against 9 binding energies of H, O and small molecules on Ru, Rh and Ir, derived from measurements, the mean absolute error was 0.33 eV (29% of the mean size) in rev-vdW-DF2, 0.49 (43%) in r²SCAN+rVV10, 0.33 (29%) in optB88-vdW and 0.29 (25%) in RPBE. In rev-vdW-DF2, all of them were too strong. RPBE's error is mostly that of NH₃ and two alkanes, which it binds too weakly or not at all. In rev-vdW-DF2, 7 differences between them of over 0.2 eV (0.61 on average) were 25% off, and 100% had the right sign. So rev-vdW-DF2 missed our pass mark (0.2 eV and 25%, with differences under 50% off and 85% right in sign). Trends between faces are barely tested. No measured case had a halogen, a precursor or a large ligand, or was on Mo or a compound.", "A random 75 early fragments were searched again, about three times as hard and from another seed. In rev-vdW-DF2 that found a state over 0.1 eV lower (3% of a mean formation energy) in 6 of them, by at most 0.8 eV. The larger ones among them had had about 50 to 65 starts on PET-MAD, where later ones have 112."], "first_starts_that_became_something_else_on_PET-MAD": {"CHCH2CH*": 1}, "formation_energy_eV": {"reaction": "3 CH4(g) → CH2CHCH* + 4 H2(g)", "rev-vdW-DF2": 2.55, "r²SCAN+rVV10": 2.77, "optB88-vdW": 2.66, "RPBE": 3.89, "range": "1.34 eV, 45% of their mean size (0.22 eV without RPBE)", "signs": "agree"}, "in_rev-vdW-DF2": {"bonded": "C to 3 Ni (×2); C to 1 Ni; H to 1 Ni", "bonds_to_the_slab_Å": {"C1–Ni(s)": [1.91, 2.05, 2.07], "C3–Ni(s)": [2.01], "C5–Ni(s)": [2.1, 2.21, 2.31], "H7–Ni(s)": [1.81]}, "own_bonds_Å": {"C1–H2": 1.12, "C1–C3": 1.43, "C3–H4": 1.1, "C3–C5": 1.46, "C5–H6": 1.1, "C5–H7": 1.14}, "bader_charge_e": -0.54, "bader_charges_e": {"C1": -0.37, "H2": 0.04, "C3": -0.09, "H4": 0.05, "C5": -0.26, "H6": 0.05, "H7": 0.04}, "work_function_eV": {"clean": 5.33, "with_it": 4.63}, "d_band_centre_of_the_bonded_atoms_when_clean_eV": -1.46, "moment_of_the_cell_μB": {"clean": 41.45, "with_it": 40.17}, "largest_move_of_a_slab_atom_Å": 0.1, "wavenumbers_cm-1": "144 183 253 310 403 422 529 617 671 844 949 988 1022 1121 1186 1325 1350 2532 2729 2946 3014", "poses_and_their_eV_above_it_on_the_structures_mesh": [["C to 3 Ni (×2); C to 1 Ni; H to 1 Ni", 0.0], ["C to 3 Ni (×2); C to 1 Ni", 0.07], ["C to 3 Ni; C to 1 Ni (×2)", 0.1], ["C to 3 Ni; C to 1 Ni (×2)", 0.15]], "structure_Å": "C1 0.00 0.00 1.44; H2 0.76 0.63 1.98; C3 -0.18 -1.29 2.02; H4 0.55 -1.67 2.75; C5 -1.34 -2.12 1.70; H6 -1.40 -3.07 2.26; H7 -2.32 -1.56 1.84; Ni(s) 0.16 -1.52 0.05; Ni(s) -1.14 0.70 0.09; Ni(s) 1.35 0.68 0.05; Ni(s) -1.15 -3.61 0.08; Ni(s) -2.43 -1.50 0.03"}, "run_times": ["a search for a fragment's poses with the learned potential PET-MAD (71 atoms): 557 s on 16 vCPUs (Intel Xeon).", "relaxations with a learned potential, and not DFT (71 atoms): 17 s on one shared H100.", "rev-vdW-DF2 relaxation of a slab, 6 runs (64 to 71 atoms): 78 to 350 s each on 16 vCPUs (AMD EPYC, Intel Xeon).", "rev-vdW-DF2 single point on a slab, with a search for lower electronic states, 3 runs (64 to 71 atoms): 145 to 287 s each on 16 vCPUs (AMD EPYC, Intel Xeon).", "r²SCAN+rVV10 single point on a slab, with a search for lower electronic states, 2 runs (64 to 71 atoms): 550 to 860 s each on 16 vCPUs (Intel Xeon).", "optB88-vdW single point on a slab, with a search for lower electronic states, 2 runs (64 to 71 atoms): 158 to 252 s each on 16 vCPUs (AMD EPYC, Intel Xeon).", "RPBE single point on a slab, with a search for lower electronic states, 2 runs (64 to 71 atoms): 316 to 432 s each on 16 vCPUs (Intel Xeon).", "rev-vdW-DF2 force constants of an adsorbate by finite differences in the DFT code, 2 runs (71 atoms): 1,218 to 1,795 s each on 16 vCPUs (Intel Xeon)."]}